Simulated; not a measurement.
{"formula": "RuIn3", "space_group": "P4_2/mnm", "property": "refractive index and optical absorption", "method": {"name": "r²SCAN by independent particles, moved to HSE06's gap, without excitons, local fields, phonons or spin–orbit coupling", "program": "dft", "known_error": "In our tests on 54 crystals with direct gaps over 1.2 eV, it missed the refractive index measured below the gap by 3% on average, while Abbe numbers were about a quarter too high, and absorption near the edge was often only half the measured."}, "notes": ["The onsets share the error of HSE06's gap. In our tests on 13 compounds of Ru, Rh or Os without moments, to which it gave under 2.3 eV, HSE06's gap was always wider than the measured one, by 0.35 eV on average.", "Coordinates of k are in the reciprocal axes of the conventional cell.", "The remaining notes are on the crystal's structure and ground state.", "In an intermetallic compound, boride, carbide or silicide of a transition metal, the gap in r²SCAN can be too wide as well as too narrow."], "caution": "Some of these results are doubtful; see the notes after them.", "values": {"refractive_index_at_long_wavelengths": 4.37, "electronic_permittivity": 19.1, "refractive_index_at_589_nm": 4.78, "refractive_index_at_589_nm_by_polarisation": {"across c": 5.16, "along c": 3.94}, "birefringence_at_long_wavelengths": 0.022, "birefringence_at_589_nm": 1.223, "abbe_number": null, "onset_of_direct_absorption_at_1_per_μm_eV": 1.14, "onset_above_band_gap_eV": 0.58, "onset_of_direct_absorption_at_10_per_μm_eV": 1.2, "direct_absorption_at_589_nm_per_μm": 32, "efficiency_of_an_ideal_solar_cell_0.5_μm_thick_by_direct_absorption_percent": 11.4}, "structure": {"cell": {"a": 7.022, "c": 7.297}, "sites": [["Ru", "4f", 0.156, 0.156, 0], ["In", "4c", 0, 0.5, 0], ["In", "8j", 0.3448, 0.3448, 0.2636]], "relaxed_in": "r²SCAN", "starting_structure": "a calculated one from the Materials Project"}, "ground_state": {"method": "r²SCAN", "program": "dft", "energy_above_hull_meV_per_atom": 0, "magnetic_order": "none"}, "notes_on_the_results": {"notes": ["Every transition is moved up by 0.31 eV, which makes the least direct gap 1.08 eV, as in HSE06. The band gap in HSE06 is 0.56 eV, and without phonons nothing is absorbed between the two.", "The transition across r²SCAN's least direct gap, at a point near k = (0.4, 0.4, 0), is weak: its Kane energy 2|p|²/m is 0.01 eV, as a mean over polarisations (0.02 across c and 0.00 along c). The first transition at that point whose mean Kane energy is 1 eV or more lies 1.52 eV higher.", "The polarisations' onsets lie close together: their spread, from where one reaches 1 per μm to where all do, is 0.05 eV.", "Up to 8 eV, the mean ε₂, smoothed, has peaks of 14 at 1.4 eV, 21 at 2.5 eV and 25 at 3.2 eV.", "Light of 589 nm lies above the direct gap, so the index there is the real part of a complex one, which we haven't tested and which can change fast with the wavelength. The mean index doesn't rise from 656 nm to 486, where it is 4.76 and 4.55, so it has no Abbe number.", "Sunlight (AM1.5G) offers 64.2 mA/cm² above the band gap of 0.56 eV, of which a film 500 nm thick on a mirror, with no reflection at its front, absorbs 43.1. With only the radiative loss of a perfect absorber with that gap, a film's efficiency would be 11.4%. That counts only direct absorption. With so indirect a gap a real film also absorbs with a phonon's help, as silicon does, and could be far more efficient."]}, "run_times": {"this_property": ["HSE06 single point with band energies (16 atoms, 54 k-points, bands at 7 k-points): 5.6 min on 16 vCPUs (AMD EPYC).", "r²SCAN single point with independent-particle optics, 2 runs (16 atoms, 5×5×5 k-mesh): 43 s (1 k-point for the optics, 44 empty bands) and 14 min (88 empty bands) on 4 vCPUs (Intel Xeon).", "Together these used 2.5 vCPU-hours."]}}